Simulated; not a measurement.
{"formula": "Rb2KCrH6", "space_group": "Fm-3m", "property": "orbital make-up of the electronic states", "method": {"name": "r²SCAN, with Löwdin's projections of the states", "program": "our DFT code", "known_error": "In our tests on 61 crystals, our DFT code and VASP agreed within 0.05 eV on a centre and 1 point on a share nine times in ten, but another choice of orbitals often changes a share by 10 to 60% of itself, and typically moves a centre by 0.1 eV, or by 0.3 for an early metal's d and 0.7 for a metal's p."}, "notes": ["Our DFT code projects the states on free atoms' orbitals, made orthogonal by Löwdin's method, and our own script averages over energy, so counts and shares are approximate.", "A shell's centre is the mean energy of the middle 80% of its filled states, over all its element's atoms, and its marks are the means around their 10% and 90% points. Its count includes its share of the bonds, so a formally empty shell has one too.", "The shares of the highest filled and the lowest empty state are means over any states that are degenerate with them. Those within 0.3 eV can differ, since a flatter band nearby can outweigh that state.", "The rest of the states lies in shells that aren't named, such as most elements' outer s, or in no orbital, as between the atoms. At the lowest empty state it is so large that the named shells are a poor description. Most metals' empty p shells aren't projected on, so their neighbours' counts and shares take in part of that weight.", "These states are calculated without spin–orbit coupling, which would split Rb 4p.", "The remaining notes are on the crystal's structure and ground state.", "r²SCAN can choose the wrong magnetic order, or give one to a crystal that really has none."], "caution": "The crystal's structure or ground state is in some doubt; see the notes after the results.", "structure": {"cell": {"a": 8.662}, "sites": [["Rb", "8c", 0.25, 0.25, 0.25], ["K", "4a", 0, 0, 0], ["Cr", "4b", 0.5, 0.5, 0.5], ["H", "24e", 0.2981, 0, 0]], "relaxed_in": "r²SCAN", "starting_structure": "a calculated one from the Alexandria database"}, "values": {"filled_shells": {"Rb 4p": {"electrons_per_atom": 6.0, "centre_eV": -10.39, "lower_mark_eV": -10.5, "upper_mark_eV": -10.3}, "K 3p": {"electrons_per_atom": 6.0, "centre_eV": -13.44, "lower_mark_eV": -13.5, "upper_mark_eV": -13.4}, "Cr 3d": {"electrons_per_atom": 4.8, "centre_eV": -0.59, "lower_mark_eV": -1.9, "upper_mark_eV": 0.0}, "H 1s": {"electrons_per_atom": 1.4, "centre_eV": -1.54, "lower_mark_eV": -3.4, "upper_mark_eV": -1.1}}, "shares_within_0.3_eV_of_the_valence_band_top_percent": {"Cr 3d": 99, "the rest": 1}, "shares_within_0.3_eV_of_the_conduction_band_bottom_percent": {"Cr 3d": 56, "H 1s": 11, "the rest": 34}, "shares_of_the_highest_filled_state_percent": {"Cr 3d": 99, "the rest": 1}, "shares_of_the_lowest_empty_state_percent": {"Cr 3d": 58, "the rest": 42}}, "ground_state": {"method": "r²SCAN", "program": "our DFT code", "energy_above_hull_meV_per_atom": 0, "magnetic_order": "antiferromagnetic"}, "notes_on_the_results": {"notes": ["Energies are from the valence-band top, and states are counted down to −12 eV, or −17 for Rb 4p, K 3p and Cr 3d. A shell may have gaps between its marks, so its centre is a mean and needn't be a level. Weight in a distant band can pull a mark far out, and the centre too.", "The highest energy at which Rb 4p holds most of the states is −10.22 eV, and the next band begins 5.75 eV above that. The highest energy at which K 3p holds most of the states is −13.42 eV, and the next band begins 2.80 eV above that.", "The remaining notes are on the crystal's structure and ground state.", "Without a U, the gap in r²SCAN of a compound with moments on an open d shell can be several times too narrow."]}, "run_times": {"this_property": ["Our DFT code, r²SCAN single point with density of states (20 atoms, 5×5×5 k-mesh, 11×11×11 k-mesh for the density of states, spin-polarised): 44 s on 16 vCPUs (AMD EPYC)."]}}